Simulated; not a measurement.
{"formula": "C8H21NO4S", "space_group": "P-1", "property": "band gap", "method": {"name": "HSE06, without phonons or spin–orbit coupling, but for the values that name the coupling", "program": "dft", "known_error": "In our tests on crystals of molecules or rare-gas atoms, HSE06's gap was 2 to 4.6 eV narrower than our G₀W₀'s and 3.8 narrower than one measured band gap, though 0.3 above one edge of absorption."}, "notes": ["Coordinates of k are in the reciprocal axes of the conventional cell."], "values": {"band_gap_eV": 7.72, "gap_type": "indirect", "valence_top_at": "zone-boundary point k = (0, 0.5, 0)", "conduction_bottom_at": "Γ", "least_direct_gap_eV": 7.79, "least_direct_gap_at": "Γ", "band_gap_with_spin_orbit_eV": 7.72}, "structure": {"cell": {"a": 8.027, "b": 8.258, "c": 9.656, "alpha": 64.49, "beta": 89.7, "gamma": 75.19}, "sites": [["C", "2i", 0.0545, 0.2801, 0.1983], ["C", "2i", 0.168, 0.2377, 0.8273], ["C", "2i", 0.1699, 0.0627, 0.8095], ["C", "2i", 0.208, 0.3359, 0.2383], ["C", "2i", 0.2446, 0.8881, 0.9612], ["C", "2i", 0.275, 0.0496, 0.681], ["C", "2i", 0.2998, 0.1993, 0.3997], ["C", "2i", 0.341, 0.3392, 0.1242], ["H", "2i", -0.0038, 0.3738, 0.0796], ["H", "2i", 0.0478, 0.7164, 0.7273], ["H", "2i", 0.0367, 0.068, 0.7789], ["H", "2i", 0.0725, 0.1671, 0.505], ["H", "2i", 0.0988, 0.1383, 0.2086], ["H", "2i", 0.0925, 0.244, 0.92], ["H", "2i", 0.1119, 0.366, 0.7224], ["H", "2i", 0.1547, 0.3249, 0.5205], ["H", "2i", 0.163, 0.4751, 0.2339], ["H", "2i", 0.1666, 0.8914, 0.0535], ["H", "2i", 0.2493, 0.7602, 0.9513], ["H", "2i", 0.3001, 0.2353, 0.8572], ["H", "2i", 0.2834, 0.4373, 0.0059], ["H", "2i", 0.2937, 0.9147, 0.6797], ["H", "2i", 0.3414, 0.0576, 0.4102], ["H", "2i", 0.3763, 0.88, 0.998], ["H", "2i", 0.3879, 0.2011, 0.1273], ["H", "2i", 0.4012, 0.0724, 0.6933], ["H", "2i", 0.4116, 0.2387, 0.425], ["H", "2i", 0.4522, 0.3786, 0.1512], ["H", "2i", 0.4649, 0.4516, 0.6479], ["O", "2i", 0.1611, 0.8468, 0.484], ["O", "2i", 0.1752, 0.5664, 0.4543], ["O", "2i", 0.3777, 0.5649, 0.6451], ["O", "2i", 0.4011, 0.724, 0.3687], ["N", "2i", 0.187, 0.1939, 0.5242], ["S", "2i", 0.2722, 0.6812, 0.4778]], "relaxed_in": "r²SCAN+rVV10", "starting_structure": "a measured one from the Crystallography Open Database"}, "ground_state": {"method": "r²SCAN+rVV10", "program": "dft", "energy_above_hull_meV_per_atom": 80, "band_gap_eV": 6.47, "magnetic_order": "none"}, "notes_on_the_results": {"notes": ["Spin–orbit coupling doesn't change the gap in r²SCAN on this structure, and so is taken not to change HSE06's.", "The remaining notes are on the crystal's structure and ground state.", "Its volume ends 6% smaller than in the measured structure from which it began. The calculation leaves out thermal and zero-point expansion."]}, "run_times": {"this_property": ["HSE06 single point with band energies (70 atoms, 12 k-points, bands at 6 k-points): 36 s on 16 vCPUs (AMD EPYC).", "r²SCAN single point, 2 runs (70 atoms): 9 s (18 k-points) and 19 s (80 k-points) on 16 vCPUs (AMD EPYC).", "r²SCAN single point with band energies, 2 runs (70 atoms, 18 k-points): 14 s (bands at 29 k-points) and 34 s (bands at 97 k-points) on 16 vCPUs (AMD EPYC).", "r²SCAN+SOC single point with band energies (70 atoms, 18 k-points, with a search for the band edges over many further k-points): 30 s on 16 vCPUs (AMD EPYC).", "Together these used 38 vCPU-minutes.", "Of these, the runs added for a study of the band edges with spin–orbit coupling (methods run: r²SCAN, r²SCAN+SOC) used 28 vCPU-minutes.", "A calculation may also rest on runs that weren't added for it."]}}